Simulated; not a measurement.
{"formula": "HTeSe2", "space_group": "C2/m", "property": "orbital make-up of the electronic states", "method": {"name": "r²SCAN+rVV10, with Löwdin's projections of the states", "program": "our DFT code", "known_error": "In our tests on 61 crystals, our DFT code and VASP agreed within 0.05 eV on a centre and 1 point on a share nine times in ten, but another choice of orbitals often changes a share by 10 to 60% of itself, and typically moves a centre by 0.1 eV, or by 0.3 for an early metal's d and 0.7 for a metal's p."}, "notes": ["Our DFT code projects the states on free atoms' orbitals, made orthogonal by Löwdin's method, and our own script averages over energy, so counts and shares are approximate.", "A shell's centre is the mean energy of the middle 80% of its filled states, over all its element's atoms, and its marks are the means around their 10% and 90% points. Its count includes its share of the bonds, so a formally empty shell has one too.", "Energies are from the Fermi level, and states are counted down to −12 eV, or −17 for Te 5s, Te 5p and Se 4p. A shell may have gaps between its marks, so its centre is a mean and needn't be a level. Weight in a distant band can pull a mark far out, and the centre too.", "Densities of states are of both spins, and are converged to about 5%, except beside narrow peaks and in dips. Those at the Fermi level are averaged over about 0.1 eV, so beside a steep edge they take in its tail.", "The rest of the states lies in shells that aren't named, such as most elements' outer s, or in no orbital, as between the atoms.", "These states are calculated without spin–orbit coupling, which would split Se 4p and Te 5p."], "values": {"filled_shells": {"H 1s": {"electrons_per_atom": 0.6, "centre_eV": -5.64, "lower_mark_eV": -6.5, "upper_mark_eV": -4.4}, "Te 5s": {"electrons_per_atom": 1.9, "centre_eV": -11.84, "lower_mark_eV": -15.1, "upper_mark_eV": -5.7}, "Te 5p": {"electrons_per_atom": 3.5, "centre_eV": -4.25, "lower_mark_eV": null, "upper_mark_eV": -1.1}, "Se 4p": {"electrons_per_atom": 4.4, "centre_eV": -3.32, "lower_mark_eV": -6.4, "upper_mark_eV": -1.3}}, "states_at_the_fermi_level_per_eV_per_atom": 0.2, "mean_states_per_eV_per_atom_in_ranges_from_the_fermi_level": {"−1.5 to 0 eV": 0.33, "−0.3 to 0 eV": 0.25, "0 to 0.3 eV": 0.19, "0 to 1.5 eV": 0.23}, "shares_at_the_fermi_level_percent": {"Se 4p": 46, "Te 5p": 45, "Te 5s": 3, "H 1s": 1, "the rest": 5}, "states_at_the_fermi_level_per_eV_per_atom_of_its_element": {"H 1s": 0.008, "Te 5s": 0.026, "Te 5p": 0.36, "Se 4p": 0.18}}, "structure": {"cell": {"a": 12.696, "b": 5.86, "c": 5.808, "beta": 115.77}, "sites": [["H", "4i", 0.1247, 0, 0.1336], ["Te", "4i", 0.3925, 0, 0.6478], ["Se", "4i", 0.1198, 0, 0.3827], ["Se", "4i", 0.3815, 0, 0.1428]], "relaxed_in": "r²SCAN+rVV10", "starting_structure": "a calculated one from the Alexandria database"}, "ground_state": {"method": "r²SCAN+rVV10", "program": "our DFT code", "energy_above_hull_meV_per_atom": 50, "magnetic_order": "none"}, "notes_on_the_results": {"notes": ["Part of Te 5p lies far down, among the s bands, which pull its lower mark down to −9.1 eV, so that isn't given as a value.", "Within 1.5 eV of the Fermi level the density of states, per eV and atom and averaged over about 0.1 eV, is highest (0.88) at the lower end of that range. Within 1.5 eV of the Fermi level it is lowest (0.13) at −0.70 eV."]}, "run_times": {"this_property": ["Our DFT code, r²SCAN+rVV10 single point with density of states (8 atoms, 7×7×7 k-mesh, 13×13×13 k-mesh for the density of states): 23 s on 16 vCPUs (AMD EPYC)."]}}